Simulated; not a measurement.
{"formula": "NaPtIO6", "space_group": "P-31c", "property": "refractive index and optical absorption", "method": {"name": "r²SCAN by independent particles, moved to HSE06's gap, without excitons, local fields, phonons or spin–orbit coupling", "program": "dft", "known_error": "In our tests on 54 crystals with direct gaps over 1.2 eV, it missed the refractive index measured below the gap by 3% on average, while Abbe numbers were about a quarter too high, and absorption near the edge was often only half the measured."}, "notes": ["If p, d or f levels of Pt and I form a band edge, spin–orbit coupling mixes them, which can brighten a weak or forbidden transition, though not one that parity forbids.", "If this gap lies between the filled and the empty d levels of Pt, excitations within that shell can absorb light far below it.", "The onsets share the error of HSE06's gap. We have no test on such crystals, and in our tests on nine compounds of Pd, Pt or Ir without moments, none an oxide, fluoride or chloride, HSE06 missed the measured gap by 0.3 eV on average, either way.", "Coordinates of k are in the reciprocal axes of the conventional cell.", "The remaining notes are on the crystal's structure and ground state.", "In our tests on compounds of Rh, Ir, Pd, Pt or Au with oxygen or a halogen, the gap in r²SCAN was typically 30 to 50% narrower than HSE06's, which may itself be too wide."], "caution": "Some of these results are doubtful; see the notes after them.", "values": {"refractive_index_at_long_wavelengths": 2.06, "electronic_permittivity": 4.26, "refractive_index_at_589_nm": 2.13, "refractive_index_at_589_nm_by_polarisation": {"across c": 2.23, "along c": 1.92}, "birefringence_at_long_wavelengths": 0.265, "birefringence_at_589_nm": 0.305, "abbe_number": 22, "onset_of_direct_absorption_at_1_per_μm_eV": 4.04, "onset_above_band_gap_eV": 0.18, "onset_of_direct_absorption_at_10_per_μm_eV": 4.33, "direct_absorption_at_589_nm_per_μm": 0, "efficiency_of_an_ideal_solar_cell_0.5_μm_thick_by_direct_absorption_percent": 0.0}, "structure": {"cell": {"a": 5.169, "c": 10.176}, "sites": [["Na", "2b", 0, 0, 0], ["Pt", "2c", "1/3", "2/3", 0.25], ["I", "2d", "2/3", "1/3", 0.25], ["O", "12i", 0.0144, 0.3718, 0.6459]], "relaxed_in": "r²SCAN", "starting_structure": "a calculated one from the Alexandria database"}, "ground_state": {"method": "r²SCAN", "program": "dft", "energy_above_hull_meV_per_atom": 0, "magnetic_order": "none"}, "notes_on_the_results": {"notes": ["Every transition is moved up by 1.31 eV, which makes the least direct gap 3.94 eV, as in HSE06. The band gap in HSE06 is 3.87 eV, and without phonons nothing is absorbed between the two.", "The transition across r²SCAN's least direct gap, at a point near k = (0.25, 0.25, 0.42), is weak: its Kane energy 2|p|²/m is 0.01 eV, as a mean over polarisations (0.01 across c and 0.02 along c). The first transition at that point whose mean Kane energy is 1 eV or more lies 2.93 eV higher.", "The polarisations' onsets lie close together: their spread, from where one reaches 1 per μm to where all do, is 0.06 eV.", "Up to 11 eV, the mean ε₂, smoothed by 0.1 eV, has 5 peaks, of which the lowest in energy and the most prominent are 4.3 at 4.9 eV, 5.7 at 6.7 eV, 5.3 at 7.4 eV and 4.7 at 7.9 eV.", "Spin–orbit coupling, which is left out, narrows the least direct gap by 0.12 eV, and may move the onsets by as much."]}, "run_times": {"this_property": ["HSE06 single point with band energies (18 atoms, 48 k-points, bands at 5 k-points): 62 s on 16 vCPUs (Intel Xeon).", "r²SCAN single point with independent-particle optics (18 atoms, 75 k-points, 142 bands, k·p interpolation between the k-points): 69 s on 4 vCPUs (Intel Xeon).", "r²SCAN single point with independent-particle optics (18 atoms, 75 k-points, 1 k-point for the optics, 38 empty bands): 18 s on 4 vCPUs (Intel Xeon).", "Together these used 22 vCPU-minutes."]}}